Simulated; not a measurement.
{"formula": "Y3RhGa3Si2", "space_group": "P-62m", "property": "Bader charges", "method": {"name": "r²SCAN, with Bader's analysis of the density", "program": "our DFT code", "known_error": "In our tests on over 100 crystals, our DFT code's and VASP's mean charges of an element differed by 0.01 e in the median, and by about 0.3 e at most, in perchlorates, where our DFT code's match a calculation with all the electrons."}, "notes": ["A Bader charge is not an oxidation state: in a salt it's usually smaller, and in an alloy it also counts how the atoms share the space.", "Our own script averages the atoms' charges, and gives any maximum of the density on a bond between two like atoms of a non-metal or metalloid to those atoms.", "Electrons between the atoms, as in an electride, count as an atom's unless the density has a maximum there."], "values": {"mean_charges_e": {"Y": 1.6, "Rh": -1.32, "Ga": -0.13, "Si": -1.54}, "mean_basin_volumes_Å3": {"Y": 15.4, "Rh": 22.0, "Ga": 17.7, "Si": 25.1}}, "structure": {"cell": {"a": 6.867, "c": 4.202}, "sites": [["Y", "3f", 0.4132, 0, 0], ["Rh", "1a", 0, 0, 0], ["Ga", "3g", 0.7633, 0, 0.5], ["Si", "2d", "1/3", "2/3", 0.5]], "relaxed_in": "r²SCAN", "starting_structure": "a calculated one from the Alexandria database"}, "ground_state": {"method": "r²SCAN", "program": "our DFT code", "energy_above_hull_meV_per_atom": 66, "magnetic_order": "none"}, "run_times": {"this_property": ["Our DFT code, r²SCAN single point with Bader charges (9 atoms, 588 k-points): 26 s on 4 vCPUs (AMD EPYC)."]}}